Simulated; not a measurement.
{"formula": "K6WP4", "space_group": "P6_3mc", "property": "Bader charges", "method": {"name": "r²SCAN+rVV10, with Bader's analysis of the density", "program": "our DFT code", "known_error": "In our tests on over 100 crystals, our DFT code's and VASP's mean charges of an element differed by 0.01 e in the median, and by about 0.3 e at most, in perchlorates, where our DFT code's match a calculation with all the electrons."}, "notes": ["Sites are numbered by element in the order of the structure's list, and are given only where an element's atoms differ by 0.05 e or more.", "A Bader charge is not an oxidation state: in a salt it's usually smaller, and in an alloy it also counts how the atoms share the space.", "Our own script averages the atoms' charges, and gives any maximum of the density on a bond between two like atoms of a non-metal or metalloid to those atoms.", "The values leave out spin–orbit coupling.", "The remaining notes are on the crystal's structure and ground state.", "The gap in r²SCAN+rVV10 is typically 20 to 30% too narrow, by our tests."], "structure": {"cell": {"a": 9.984, "c": 7.904}, "sites": [["K", "6c", 0.1459, 0.8541, 0], ["K", "6c", 0.468, 0.532, 0.3154], ["W", "2b", "1/3", "2/3", 0.7069], ["P", "2b", "1/3", "2/3", 0.9982], ["P", "6c", 0.2058, 0.7942, 0.6139]], "relaxed_in": "r²SCAN+rVV10", "starting_structure": "a calculated one from the Alexandria database"}, "values": {"mean_charges_e": {"K": 0.76, "W": 1.11, "P": -1.42}, "charges_of_unlike_sites_e": {"P1": -1.38, "P2": -1.43}, "mean_basin_volumes_Å3": {"K": 23.1, "W": 17.9, "P": 42.9}}, "ground_state": {"method": "r²SCAN+rVV10", "program": "our DFT code", "energy_above_hull_meV_per_atom": 0, "magnetic_order": "none"}, "notes_on_the_results": {"notes": ["The basins leave out 4% of the cell, where the density is under 0.001 electrons per bohr³."]}, "run_times": {"this_property": ["Our DFT code, r²SCAN+rVV10 single point with Bader charges (22 atoms, 80 k-points): 20 s on 16 vCPUs (AMD EPYC)."]}}